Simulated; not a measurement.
{"formula": "Mg3NpN4", "space_group": "I4/mmm", "property": "Mössbauer parameters", "of": {"nucleus": "237Np"}, "method": {"name": "r²SCAN", "program": "dft", "known_error": "In our tests its isomer shifts missed 6 measured ones by 6 mm/s on average, of a range of 92."}, "notes": ["The parameters are for atoms at rest. They are calculated with harder PAW data than usual. Velocities are for the γ ray of 59.54 keV. The coupling is eQVzz, for the ground level's tabulated quadrupole moment Q of +3886 mb (Stone, IAEA, INDC(NDS)-0833, 2021).", "The isomer shift is against NpAl₂, from the density at the nucleus by a straight line that is fitted to the measured shifts of 6 sites. So few sites, of which only one is in a metal, make the known error itself unsure. The one of Np(VI) was missed by 16 mm/s when it was left out of the fit. We haven't compared this nucleus's calculated couplings with measured ones.", "Spin–orbit coupling is left out, which can move the gradients at and beside Np. In our tests it moved some heavy elements' by next to nothing, and Bi's in Bi₂Se₃ by over half.", "The gradients are those of the magnetic state, whose order, uneven filling of the orbitals or slight distortion can give a site a gradient or an asymmetry that the structure's symmetry forbids.", "The remaining notes are on the crystal's structure and ground state.", "A partly filled 5f shell has several states in r²SCAN, and a calculation can end in one that is up to 0.1 eV per atom above the lowest, with another gap and another ranking of the magnetic orders.", "The ground state's moments on neptunium are the spins alone, without the orbital moments that spin–orbit coupling brings. The real moments on neptunium, and their order, may be quite different, or they may vanish.", "r²SCAN puts the filled 5f levels of neptunium too high and the empty ones too low, so the real gap may be much wider than r²SCAN's.", "With spin–orbit coupling a gap in r²SCAN is usually too narrow, so it needn't be nearer the real one than the gap without.", "r²SCAN can choose the wrong magnetic order, or give one to a crystal that really has none."], "structure": {"cell": {"a": 4.54, "c": 8.716}, "sites": [["Mg", "2a", 0, 0, 0], ["Mg", "4d", 0, 0.5, 0.25], ["Np", "2b", 0, 0, 0.5], ["N", "4c", 0, 0.5, 0], ["N", "4e", 0, 0, 0.2695]], "relaxed_in": "r²SCAN", "starting_structure": "a guess, made by putting other elements into another crystal's structure, and relaxing or resizing it with learned potentials"}, "values": {"sites": {"Np": {"isomer_shift_mm_per_s": -54, "quadrupole_coupling_mm_per_s": null}}}, "ground_state": {"method": "r²SCAN", "program": "dft", "energy_above_hull_meV_per_atom": 0, "magnetic_order": "antiferromagnetic"}, "notes_on_the_results": {"notes": ["At Np the calculation gives a quadrupole coupling eQVzz of +66.96 mm/s, from Vzz = +34.2 along c (towards a neighbouring N) and η = 0, with Vzz in 10²¹ V/m².", "No quadrupole coupling is given as a value, since the f shell may be partly filled, and this calculation can't be relied on for which of its orbitals are filled.", "No hyperfine field is given, since at Np it usually comes mostly from the 5f electrons' orbital moment, which needs spin–orbit coupling."]}, "run_times": {"this_property": ["r²SCAN single point with electric field gradients (16 atoms, 216 k-points, spin-polarised, 800 eV cutoff): 24 s on 16 vCPUs (Intel Xeon)."]}}